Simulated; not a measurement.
{"formula": "Sc8TiGa2", "space_group": "C2/m", "property": "plasma frequency and Fermi velocity", "method": {"name": "r²SCAN", "program": "The DFT code and BoltzTraP2 26.3.1", "known_error": "In our tests on 28 metals, its plasma frequencies missed the measured ones by 13% in the median and were mostly too high, most of all in the magnets Fe and FeSn, at 1.7 and 2.6 times the measured."}, "notes": ["BoltzTraP2 interpolated the bands from 6669 irreducible k-points. The sums over the Fermi surface are at 300 K, without spin–orbit coupling. The plasma frequency is Drude's, unscreened. All electrons are taken to have one mean free path λ, which isn't calculated. Correlations that make electrons heavier are left out.", "These are the figures of the magnetic order that is given, and can change much with that order.", "The remaining notes are on the crystal's structure and ground state.", "r²SCAN can give a metal moments that are too large, or that the real one lacks, and can choose the wrong order."], "values": {"plasma_frequency_eV": 1.33, "rms_fermi_velocity_1e5_m_per_s": 1.32, "resistivity_times_mean_free_path_1e-16_ohm_m2": 39.1, "lowest_plasma_frequency_eV": 0.98, "highest_plasma_frequency_eV": 1.76, "resistivity_times_mean_free_path_along_best_axis_1e-16_ohm_m2": 23.4, "resistivity_times_mean_free_path_along_worst_axis_1e-16_ohm_m2": 68.3}, "structure": {"cell": {"a": 14.83, "b": 4.795, "c": 7.632, "beta": 117.26}, "sites": [["Sc", "4i", 0.1045, 0, 0.4591], ["Sc", "4i", 0.1828, 0, 0.9511], ["Sc", "4i", 0.3531, 0, 0.794], ["Sc", "4i", 0.4446, 0, 0.27], ["Ti", "2a", 0, 0, 0], ["Ga", "4i", 0.2792, 0, 0.3597]], "relaxed_in": "r²SCAN", "starting_structure": "a calculated one from the Alexandria database"}, "ground_state": {"method": "r²SCAN", "program": "dft", "energy_above_hull_meV_per_atom": 87, "magnetic_order": "antiferromagnetic"}, "notes_on_the_results": {"notes": ["The plasma frequency is 1.76 eV along b, 1.13 at 13° from a and 0.98 at 13° from the normal to the ab plane, with a root mean square of 1.33. On their own k-mesh, these sums have 0.85 states per eV and atom at the Fermi level.", "The resistivity times λ is 23.4 × 10⁻¹⁶ Ω m² along b, 52.0 at 13° from a and 68.3 at 13° from the normal to the ab plane, with a harmonic mean of 39.1."]}, "run_times": {"this_property": ["r²SCAN single point with band energies, 28 runs (22 atoms, 192 k-points, spin-polarised): from 1.8 min (bands at 48 k-points) to 5.2 min (bands at 513 k-points) on 16 vCPUs, summing to 98 min.", "BoltzTraP2, band interpolation and Boltzmann transport, 5 runs (22 atoms): from 6 s (26 bands, 48 irreducible k-points) to 57 s (28 bands, 2,380 irreducible k-points) on 4 vCPUs (AMD EPYC), summing to 87 s.", "BoltzTraP2, band interpolation and Boltzmann transport (22 atoms, 28 bands, 6,669 irreducible k-points): 2.5 min on 32 vCPUs (AMD EPYC).", "Together these used 28 vCPU-hours."]}}